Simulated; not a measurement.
{"formula": "Mg3Si2O5(OH)4", "space_group": "P31m", "property": "Bader charges", "method": {"name": "r²SCAN+rVV10, with Bader's analysis of the density", "program": "our DFT code", "known_error": "In our tests on over 100 crystals, our DFT code's and VASP's mean charges of an element differed by 0.01 e in the median, and by about 0.3 e at most, in perchlorates, where our DFT code's match a calculation with all the electrons."}, "notes": ["Sites are numbered by element in the order of the structure's list, and are given only where an element's atoms differ by 0.05 e or more.", "A Bader charge is not an oxidation state: in a salt it's usually smaller, and in an alloy it also counts how the atoms share the space.", "Our own script averages the atoms' charges, and gives any maximum of the density on a bond between two like atoms of a non-metal or metalloid to those atoms.", "The remaining notes are on the crystal's structure and ground state.", "The gap in r²SCAN+rVV10 is typically 20 to 30% too narrow, by our tests."], "values": {"mean_charges_e": {"Mg": 1.76, "H": 0.58, "Si": 3.33, "O": -1.59}, "charges_of_unlike_sites_e": {"O1": -1.43, "O2": -1.7, "O3": -1.68, "O4": -1.47}, "mean_basin_volumes_Å3": {"Mg": 4.5, "H": 2.7, "Si": 2.8, "O": 16.0}}, "structure": {"cell": {"a": 5.302, "c": 7.216}, "sites": [["Mg", "3c", 0.3316, 0, 0], ["H", "1a", 0, 0, 0.2891], ["H", "3c", 0.6527, 0, 0.7329], ["Si", "2b", "1/3", "2/3", 0.3837], ["O", "1a", 0, 0, 0.1562], ["O", "2b", "1/3", "2/3", 0.1629], ["O", "3c", 0.5076, 0, 0.4675], ["O", "3c", 0.6656, 0, 0.8657]], "relaxed_in": "r²SCAN+rVV10", "starting_structure": "a measured one from the Crystallography Open Database"}, "ground_state": {"method": "r²SCAN+rVV10", "program": "our DFT code", "energy_above_hull_meV_per_atom": 0, "magnetic_order": "none"}, "run_times": {"this_property": ["Our DFT code, r²SCAN+rVV10 single point with Bader charges (18 atoms, 245 k-points): 16 s on 4 vCPUs (AMD EPYC)."]}}